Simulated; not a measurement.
{"formula": "SiC", "space_group": "F-43m", "property": "point defect", "of": {"defect": "Mg on Si's site"}, "method": {"name": "HSE06 supercell at one k-point, with the atoms relaxed from where r²SCAN left them after a search in PBEsol, and corrected for its size, with r²SCAN's changes of energy in a larger supercell of 144 atoms", "program": "VASP 6.6.1, with our DFT code for the band gap and the permittivities, and pydefect 0.10.1 for the correction", "known_error": "This sort of defect wasn't checked systematically, but donors' levels deeper than 0.1 eV were 0.3 eV from measured ones on average, and anion vacancies' 0.5 eV; it binds localised holes less deeply than our study in r²SCAN, by up to 2 eV in the widest gaps; those tests had no larger supercell and no relaxation in the hybrid. This method failed a later check on impurities of many sorts, though it would have passed without the cases in Ge. It missed 11 of 52 measured levels, and we allowed at most a fifth. With each missed one put at a band edge, it was off by 17% of the gap on average, and a guess of mid-gap by 24%. That leaves out 54 more, which it hadn't settled or hadn't been run for. Of the 33 in hosts other than Ge it missed 2, and was off by 9%, against that guess's 24%."}, "notes": ["Each charge's spin was chosen at a k-point that splits degenerate levels, and in PBEsol unless another came close there, so a higher one may be the true one. Only the nearest neighbours are listed, so longer bonds may be left out.", "The remaining notes are on the crystal's structure and ground state.", "The gap in r²SCAN is typically 20 to 30% too narrow, by our tests."], "structure": {"cell": {"a": 4.356}, "sites": [["Si", "4a", 0, 0, 0], ["C", "4c", 0.25, 0.25, 0.25]], "relaxed_in": "r²SCAN", "starting_structure": "a measured one from the Crystallography Open Database"}, "values": {"host_band_gap_eV": 2.23, "stable_charges": [1, 0, -1, -2], "transition_levels": [{"charges": "+1/0", "above_valence_band_eV": 0.44, "below_conduction_band_eV": 1.79}, {"charges": "0/-1", "above_valence_band_eV": 0.88, "below_conduction_band_eV": 1.35}, {"charges": "-1/-2", "above_valence_band_eV": 1.28, "below_conduction_band_eV": 0.95}], "capture_of_a_carrier": {"charge_before": -1, "captures": "electron", "zero_phonon_line_eV": 0.95, "relaxation_energy_eV": 0.37, "mean_phonon_energy_meV": 83, "huang_rhys_factor": 4.4, "classical_barrier_to_nonradiative_capture_eV": 0.23, "emission_peak_if_radiative_eV": 0.58, "emission_width_at_300_K_eV": 0.43}}, "ground_state": {"method": "r²SCAN", "program": "our DFT code", "energy_above_hull_meV_per_atom": 0, "magnetic_order": "none"}, "notes_on_the_results": {"notes": ["Charges from +2 to −2 were calculated, in a supercell of 72 atoms whose images lie 9.7 Å apart. There, at one mean-value k-point, away from Γ, VASP relaxed 16 defect structures with PBEsol, and then, with r²SCAN, the best at each charge that the defect held. A relaxation stops, often at its first step in the second functional, once it is predicted to gain under 4 meV more in the first or 8 meV in the second, and that gain is counted. One that runs out of steps may have up to 50 meV left. The size correction (after Kumagai and Oba) uses a static permittivity of 9.8.", "VASP then relaxed the perfect cell and six of the defect's structures in HSE06, on the same lattice. The perfect cell's atoms hardly moved. The valence-band top is the perfect cell's highest level, moved by r²SCAN's step from its k-point to the true top, and the gap of 2.2 eV is HSE06's by our DFT code.", "With r²SCAN, VASP also relaxed the states that are stable or nearly so in a larger supercell, of 144 atoms whose images lie 12.7 Å apart, and corrected them likewise. That changed their energies by +0.03 eV at −1 and −0.06 eV at −2. HSE06 wasn't run in that cell, and its energies at those charges are given the same changes.", "As the Fermi level rises through the gap, the defect's charge goes from +1 to 0, then −1, then −2. (+1/0) lies 0.44 eV above the valence-band top and 1.79 eV below the conduction-band bottom. (0/−1) lies 0.88 eV above the valence-band top and 1.35 eV below the conduction-band bottom. (−1/−2) lies 1.28 eV above the valence-band top and 0.95 eV below the conduction-band bottom.", "Counting from the valence-band top, the study from r²SCAN's energies, in the same gap, has (0/−1) not settled; (−1/−2) at 1.39 eV. That study's energy at a charge of −1 isn't plain r²SCAN's, whose self-interaction tends to spread a carrier. The trapped hole's energy is taken from its orbital, as calculated in the same structure without that carrier.", "At a charge of −2, it has 4 C at 2.08 Å, where Si had 4 C at 1.89 Å. At a charge of −1, with one unpaired electron and 49% of the atoms' spin on one C, it has 4 C at 2.06 to 2.19 Å, where Si had 4 C at 1.89 Å. At a charge of 0, with two unpaired electrons and 58% of the atoms' spin on three C, it has 4 C at 2.04 to 2.16 Å, where Si had 4 C at 1.89 Å. At a charge of +1, with three unpaired electrons and 60% of the atoms' spin on four C, it has 4 C at 2.13 Å, where Si had 4 C at 1.89 Å.", "The defect's own relaxation in HSE06 gained 0.01 eV at +1, 0.02 eV at 0, 0.08 eV at −1 and 0.00 eV at −2. With self-interaction taken out, the study in r²SCAN traps a hole 1.39 eV from the valence-band top, at a charge of −1. Methods can differ by half an eV or more on such a carrier, even on one structure.", "At a charge of −1 the defect can capture an electron from the conduction-band bottom, which frees 0.95 eV. The atoms then move, by 0.7 amu^½ Å in mass-weighted distance, and give 0.37 eV to phonons, so the emission peaks at 0.58 eV. Of that relaxation, 0.09 eV is the correction for the cell's size, mostly for the ions' polarisation beyond it. The motion and its forces are only those within the cell. By the forces that set off that motion, the phonons' mean energy is 83 meV, and so the Huang–Rhys factor is 4.4. That makes the band 0.41 eV wide at half its height in the cold, and 0.43 eV at 300 K. The two states' parabolas cross 0.23 eV up, which is the classical barrier to capture without light. Any error in HSE06's gap passes into these energies. Stiff modes rule the phonons' mean energy, so the Huang–Rhys factor is a lower bound. In our one test, HSE06 put the emission of C in GaN 0.6 eV too low.", "These further numbers aren't settled. A state at a charge of +2 isn't counted, since a carrier is held only weakly or loosely, and a distortion that wasn't calculated might trap it. If it is counted, then by HSE06's own states, at +2, +1, 0, −1 and −2, the uncounted state at a charge of +2 misses being stable by 1.08 eV. The energy of so spread a hole depends on the cell. At its one k-point, the perfect crystal's highest filled level lies 0.10 eV below the valence-band top, and the hole gains up to 0.18 eV by exchange with itself.", "The functionals r²SCAN, HSE06 and DD-RSH-CAM agree that this defect can turn negative (an acceptor level), but not on whether it can also turn positive (a donor level): in r²SCAN it is stable at a charge of 0, −1 and −2; in HSE06 and DD-RSH-CAM at +1, 0, −1 and −2. A level counts here however deep it is, and needn't dope the crystal. Further charges may be stable in r²SCAN and DD-RSH-CAM. Of the levels that can be compared, (+1/0) differs most: HSE06 and DD-RSH-CAM put it 20% and 26% of the way up their gaps, and differ by 6% of the gap. Levels that aren't settled in r²SCAN are left out of this comparison, and the functionals may differ more on those. These results aren't independent: each hybrid starts from r²SCAN's structures and spins and tries no other charge, and r²SCAN takes HSE06's band edges.", "Across a series of dopants on Si's site in this crystal, r²SCAN, HSE06 and DD-RSH-CAM mostly agree on the trend of the levels that all three give as values. Among 16 dopants, 63 pairs of those levels have the same charges and lie at least 5% of the gap apart in some functional, and all three put 58 of these pairs in the same order. That leaves out any level that one of them doesn't settle, on which they may agree less. On whether a dopant can turn positive, negative, both or neither anywhere in the gap, they agree for 14 of the 20 whose stable charges all three give."]}, "run_times": {"this_property": ["Our DFT code, r²SCAN single point (2 atoms, 432 k-points): 3 s on 4 vCPUs (AMD EPYC).", "Our DFT code, HSE06 single point with band energies (2 atoms, 432 k-points, bands at 1 k-point): 4 s on 16 vCPUs (AMD EPYC).", "Our DFT code, r²SCAN single point with band energies (2 atoms, 10×10×10 k-mesh, bands at 4 k-points): 3 s on 4 vCPUs (AMD EPYC).", "Our DFT code, r²SCAN DFPT Γ-point phonons, permittivity and Born charges with their ground state (2 atoms, 432 k-points, further k-points of its own for the field's response): 5 s on 4 vCPUs (AMD EPYC).", "pydefect, finite-size charge corrections, 28 runs: 2 to 3 s each on 4 vCPUs, summing to 61 s.", "Its runs, timed or not, include those on the perfect crystal, and the semilocal search for the defect's structures."]}}